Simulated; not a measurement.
{"material": "amorphous SiO₂/largely crystalline HfO₂ with an oxide layer of 75% Zr and 25% Ti", "family": "dipole layers between amorphous silica and largely crystalline hafnia", "design": {"dopant": "Zr", "codopant": "Ti", "share": 25}, "added_cations_1e14_per_cm2": {"Ti": 1.81, "Zr": 5.44}, "method": "Learned potentials made this structure. NEP89 quenched the two films, and PET-MAD relaxed them, and then, with every mass set to 25 u, melted the middle of the stack at 5000 K, held it at 3200 K for 4.5 ps, cooled it to 1400 K in 9 ps and then to 100 K, and relaxed it. r²SCAN at 500 eV (PAW, Γ point, dipole correction) then relaxed it for up to 12 steps, towards 0.12 eV/Å. Atoms tagged 0 stayed where the potentials put them, and those tagged 2 moved as one body. The undoped stacks' and crystalline oxides' values were calculated beforehand in the DFT code, with the same PAW files. A threshold shift is the vacuum step of a blank, which is the same stack with a layer of HfO₂, less this stack's.", "check_against_measurements": "This method missed its check: for six elements, differences between mean shifts were 0.32 V off, where 0.25 was allowed and predicting no change gives 0.44. That supports a large change's direction, and not its size. The other quantities are unchecked. Measured with Ti alone, in other stacks: about +0.25 V for 1 nm of its oxide (Maeng et al., Applied Physics Letters 96, 082905, 2010). No measured shift was compared for Zr.", "limits": "There is no silicon channel, gate metal or fixed charge, and the layer was put at the interface by hand. The potentials have no explicit long-range electrostatics. PET-MAD's energies favour large dipoles more than r²SCAN's do, so it probably exaggerates differences between layers. The slab's free faces can set its gap. The melt's height is fixed by an assumed volume for each oxide, which the added thickness mostly repeats.", "note": "This is one small glass. Its step scatters from glass to glass by 0.6 to 1.2 V, depending on the layer, so only the mean of many is a prediction. A state's shares are as the DFT code divides it among the atoms, and another division would give other shares.", "zero_of_the_shifts": "The blank only adds HfO₂ to HfO₂, which should shift nothing, yet its vacuum step lies 0.26 ± 0.05 V from that of the stack with no layer, for an unknown cause. So the zero of these shifts is unsure by about that much, and those from the blank were mostly more negative than the measured ones. This layer's mean shift is negative from the blank and positive from the stack with no layer, so the calculation doesn't show which way it moves a threshold.", "threshold_shift_of_all_cells_V": {"mean": -0.047, "standard_error": 0.061, "cells": 127, "mean_from_the_stack_with_no_layer": 0.218}, "r2SCAN": {"vacuum_step_hafnia_less_silica_eV": -1.547, "slab_gap_eV": 3.592, "highest_filled_state_shares": {"Si": 0.0, "O": 0.94, "Hf": 0.05, "Zr": 0.01, "Ti": 0.0}, "lowest_empty_state_shares": {"Si": 0.01, "O": 0.21, "Hf": 0.01, "Zr": 0.08, "Ti": 0.7}, "threshold_shift_V": -0.385, "largest_force_left_eV_per_angstrom": 0.11, "dopants": {"Ti": {"effective_coordination_number": 3.8, "oxygen_bond_angstrom": 1.835, "share_of_its_oxygens_on_Si": 0.57, "share_of_its_oxygens_on_Hf": 0.14}, "Zr": {"effective_coordination_number": 5.11, "oxygen_bond_angstrom": 2.067, "share_of_its_oxygens_on_Si": 0.3, "share_of_its_oxygens_on_Hf": 0.48}}, "Si_O_Si_bridges": 40, "oxygens_on_one_Si": 16, "O_O_bonds": 0}, "structure_from_the_learned_potentials": {"cell_angstrom": [10.5, 10.5, 29.0], "elements": "Si O O O O Si Si O O O Si O Si O O Si Si O Si Si O O O O O O O Si O O Si O O O O O O O Si O Si Si O O Si O Si O O O O Si O O O O Si O O O Si O O Si O O Si O O Si Si Si O Hf Hf O O O O O O O O Hf O Hf O O O O O Hf O Hf O Hf O O O O O Hf Hf O O Hf Hf O O O O O Hf Hf O O O O Hf Hf O O O O Hf Hf O O O O Hf Hf O O Hf Hf O Hf Hf O O O Hf O O O O O O Zr Zr Ti O O O O Zr Zr Zr O O O O O O Ti Zr O", "tags": "000001011011011100101010101100101100001101100101011011011110000110100100221222121111112221212121122121112212111222111122122112111222222112212211111111111111111111111111", "positions_angstrom": [[2.89, 8.423, 5.697], [7.888, 6.806, 6.045], [8.286, 2.009, 7.023], [9.665, 8.575, 5.549], [4.387, 8.602, 5.121], [9.183, 0.764, 14.637], [6.776, 9.222, 8.578], [4.056, 3.167, 9.863], [3.271, 3.457, 13.471], [8.072, 8.752, 7.714], [0.254, 10.092, 12.47], [10.132, 4.812, 10.521], [1.938, 3.24, 6.764], [7.317, 0.062, 9.32], [9.029, 3.11, 16.179], [9.224, 5.98, 9.802], [1.843, 8.073, 8.238], [3.144, 2.26, 6.284], [1.997, 8.684, 16.948], [1.388, 6.0, 6.239], [6.248, 2.143, 10.387], [4.971, 0.527, 5.532], [1.423, 6.385, 11.702], [1.742, 9.541, 5.339], [7.844, 6.219, 10.595], [8.966, 5.626, 8.233], [10.114, 7.337, 9.969], [0.808, 4.903, 11.669], [0.643, 9.047, 7.697], [0.4, 2.81, 6.46], [10.37, 1.456, 10.106], [2.182, 4.626, 6.001], [5.321, 5.827, 11.072], [5.504, 9.577, 15.185], [7.006, 9.18, 5.286], [5.868, 2.868, 5.976], [1.496, 6.551, 7.77], [10.315, 5.756, 5.941], [0.912, 7.661, 10.896], [6.292, 8.123, 9.697], [8.16, 8.385, 6.12], [7.544, 1.172, 10.469], [6.796, 6.346, 17.877], [10.125, 0.452, 6.069], [8.85, 5.644, 6.61], [1.367, 2.035, 10.377], [0.329, 9.528, 6.159], [2.027, 8.216, 9.83], [4.987, 1.571, 8.035], [8.883, 2.099, 10.377], [3.582, 8.557, 13.384], [9.874, 1.693, 7.041], [10.277, 0.147, 11.028], [7.383, 0.531, 11.932], [2.157, 7.042, 5.261], [6.418, 7.759, 12.39], [6.447, 7.013, 10.93], [2.203, 4.236, 11.073], [0.593, 8.579, 12.147], [5.635, 9.435, 7.451], [4.702, 1.822, 6.443], [6.578, 3.609, 8.337], [3.113, 8.473, 7.314], [3.288, 2.997, 15.0], [9.646, 10.058, 13.635], [1.97, 3.516, 8.349], [2.4, 3.191, 9.866], [10.328, 1.296, 8.526], [8.047, 4.34, 6.146], [5.448, 2.684, 9.122], [7.188, 3.207, 6.868], [5.518, 9.542, 5.838], [3.475, 2.143, 22.051], [10.474, 0.672, 23.444], [3.603, 4.846, 19.757], [6.97, 2.142, 22.055], [5.219, 4.63, 23.821], [5.225, 7.071, 23.872], [3.402, 3.39, 18.348], [5.226, 9.879, 23.817], [5.118, 0.797, 19.864], [8.748, 6.214, 20.28], [10.289, 1.315, 18.704], [3.382, 10.036, 19.794], [4.522, 3.596, 15.845], [8.837, 2.736, 18.078], [10.471, 4.67, 21.864], [10.469, 7.394, 22.059], [10.48, 9.922, 21.86], [8.751, 3.502, 20.146], [1.727, 9.877, 23.815], [10.463, 3.739, 14.941], [3.472, 4.671, 21.865], [5.271, 2.3, 18.488], [10.472, 2.145, 22.058], [7.176, 5.099, 19.662], [5.728, 1.153, 16.842], [3.473, 7.392, 22.061], [8.72, 4.63, 23.819], [6.335, 9.223, 17.973], [6.977, 7.39, 22.052], [4.175, 0.015, 16.518], [10.283, 5.023, 19.804], [6.644, 3.73, 18.006], [1.727, 1.818, 23.867], [3.475, 0.672, 23.442], [1.794, 5.321, 17.186], [8.718, 7.074, 23.879], [10.473, 5.53, 16.038], [1.903, 3.621, 15.719], [7.48, 1.253, 18.727], [3.479, 9.916, 21.86], [6.973, 5.924, 23.448], [8.721, 3.26, 22.346], [5.145, 7.167, 16.073], [5.123, 8.734, 20.135], [5.207, 3.545, 20.212], [7.449, 5.356, 15.376], [6.972, 0.674, 23.446], [8.722, 8.51, 22.343], [3.476, 8.875, 17.873], [1.72, 4.626, 23.82], [8.726, 9.883, 23.812], [0.482, 3.735, 18.088], [0.151, 9.972, 19.643], [1.722, 8.508, 22.343], [1.776, 8.755, 20.246], [1.761, 3.551, 20.313], [4.616, 0.565, 12.947], [5.22, 1.823, 23.874], [5.222, 3.262, 22.346], [5.226, 8.508, 22.345], [1.716, 7.069, 23.873], [6.973, 9.92, 21.863], [10.468, 5.922, 23.449], [6.869, 10.147, 19.739], [1.78, 0.763, 20.18], [1.723, 3.26, 22.344], [3.47, 5.922, 23.451], [7.504, 0.87, 14.517], [8.72, 1.823, 23.873], [6.974, 4.668, 21.864], [1.69, 2.228, 18.813], [6.067, 3.073, 12.949], [5.006, 5.684, 13.98], [10.117, 1.956, 14.139], [8.876, 4.978, 18.201], [8.152, 8.175, 16.092], [8.744, 9.32, 20.006], [5.253, 7.771, 14.04], [4.73, 4.451, 12.459], [3.153, 10.281, 13.736], [3.868, 5.779, 17.787], [1.86, 7.166, 16.533], [5.269, 6.094, 19.898], [3.251, 0.927, 18.093], [8.614, 6.283, 16.583], [7.319, 9.951, 16.3], [5.643, 5.217, 16.184], [2.475, 9.582, 15.653], [1.601, 5.835, 19.131], [0.258, 4.444, 13.091], [1.66, 0.285, 12.919], [0.811, 9.285, 17.836], [3.35, 1.354, 15.154], [6.274, 1.286, 13.141], [5.141, 7.45, 18.331], [9.153, 0.298, 16.191]]}, "structure_after_r2SCAN": {"cell_angstrom": [10.5, 10.5, 29.0], "elements": "Si O O O O Si Si O O O Si O Si O O Si Si O Si Si O O O O O O O Si O O Si O O O O O O O Si O Si Si O O Si O Si O O O O Si O O O O Si O O O Si O O Si O O Si O O Si Si Si O Hf Hf O O O O O O O O Hf O Hf O O O O O Hf O Hf O Hf O O O O O Hf Hf O O Hf Hf O O O O O Hf Hf O O O O Hf Hf O O O O Hf Hf O O O O Hf Hf O O Hf Hf O Hf Hf O O O Hf O O O O O O Zr Zr Ti O O O O Zr Zr Zr O O O O O O Ti Zr O", "tags": "000001011011011100101010101100101100001101100101011011011110000110100100221222121111112221212121122121112212111222111122122112111222222112212211111111111111111111111111", "positions_angstrom": [[2.89, 8.423, 5.697], [7.888, 6.806, 6.045], [8.286, 2.009, 7.023], [9.665, 8.575, 5.549], [4.387, 8.602, 5.121], [9.805, 1.076, 14.727], [6.776, 9.222, 8.578], [4.073, 3.169, 9.818], [3.67, 3.926, 13.433], [8.072, 8.752, 7.714], [0.546, 10.123, 12.423], [10.15, 4.839, 10.492], [1.938, 3.24, 6.764], [7.315, 0.032, 9.384], [9.4, 3.465, 16.157], [9.281, 6.018, 9.775], [1.843, 8.073, 8.238], [3.144, 2.26, 6.284], [2.516, 9.133, 16.898], [1.388, 6.0, 6.239], [6.298, 2.157, 10.396], [4.971, 0.527, 5.532], [1.537, 6.383, 11.581], [1.742, 9.541, 5.339], [7.916, 6.256, 10.582], [8.966, 5.626, 8.233], [10.158, 7.381, 9.976], [0.846, 4.937, 11.61], [0.643, 9.047, 7.697], [0.4, 2.81, 6.46], [10.434, 1.392, 10.1], [2.182, 4.626, 6.001], [5.459, 5.949, 11.173], [6.027, 10.206, 14.929], [7.006, 9.18, 5.286], [5.868, 2.868, 5.976], [1.496, 6.551, 7.77], [10.315, 5.756, 5.941], [0.97, 7.695, 10.89], [6.284, 8.111, 9.654], [8.16, 8.385, 6.12], [7.563, 1.154, 10.525], [7.366, 6.936, 17.876], [10.125, 0.452, 6.069], [8.85, 5.644, 6.61], [1.457, 1.921, 10.31], [0.329, 9.528, 6.159], [2.056, 8.28, 9.818], [4.987, 1.571, 8.035], [8.951, 2.019, 10.452], [4.019, 8.801, 13.44], [9.874, 1.693, 7.041], [10.411, 0.067, 11.005], [7.445, 0.539, 12.015], [2.157, 7.042, 5.261], [6.718, 7.958, 12.304], [6.577, 7.116, 10.916], [2.132, 4.125, 11.073], [0.705, 8.554, 12.211], [5.635, 9.435, 7.451], [4.702, 1.822, 6.443], [6.578, 3.609, 8.337], [3.113, 8.473, 7.314], [3.684, 3.449, 14.972], [10.112, 10.348, 13.7], [1.97, 3.516, 8.349], [2.433, 3.148, 9.852], [10.328, 1.296, 8.526], [8.047, 4.34, 6.146], [5.465, 2.674, 9.13], [7.188, 3.207, 6.868], [5.518, 9.542, 5.838], [3.993, 2.71, 21.993], [10.992, 1.239, 23.386], [4.123, 5.373, 19.69], [7.488, 2.709, 21.997], [5.737, 5.197, 23.762], [5.743, 7.638, 23.813], [3.861, 3.931, 18.275], [5.744, 10.446, 23.759], [5.6, 1.329, 19.813], [9.26, 6.764, 20.176], [10.788, 1.801, 18.67], [3.905, 10.559, 19.732], [4.938, 4.059, 15.784], [9.372, 3.21, 18.084], [10.989, 5.237, 21.806], [10.987, 7.961, 22.0], [10.998, 10.488, 21.801], [9.251, 4.035, 20.114], [2.245, 10.444, 23.757], [10.833, 4.096, 14.97], [3.99, 5.238, 21.807], [5.752, 2.803, 18.406], [10.99, 2.712, 21.999], [7.667, 5.644, 19.601], [6.212, 1.618, 16.777], [3.99, 7.958, 22.003], [9.238, 5.197, 23.761], [6.925, 9.736, 17.944], [7.495, 7.957, 21.994], [4.618, 0.567, 16.4], [10.77, 5.551, 19.744], [6.936, 4.379, 17.888], [2.244, 2.385, 23.809], [3.993, 1.239, 23.384], [2.273, 5.777, 17.112], [9.236, 7.641, 23.82], [10.948, 5.945, 16.014], [2.326, 4.069, 15.685], [7.896, 1.899, 18.743], [3.996, 10.483, 21.802], [7.491, 6.491, 23.39], [9.239, 3.827, 22.288], [5.698, 7.716, 16.075], [5.646, 9.288, 20.078], [5.7, 4.072, 20.142], [7.926, 5.752, 15.428], [7.489, 1.241, 23.388], [9.24, 9.077, 22.285], [3.993, 9.39, 17.785], [2.238, 5.193, 23.761], [9.244, 10.45, 23.753], [0.946, 4.205, 18.037], [0.672, 10.473, 19.584], [2.24, 9.074, 22.285], [2.311, 9.28, 20.191], [2.271, 4.09, 20.249], [4.83, 0.878, 12.859], [5.738, 2.39, 23.816], [5.74, 3.829, 22.288], [5.743, 9.075, 22.286], [2.234, 7.636, 23.815], [7.491, 10.487, 21.804], [10.986, 6.489, 23.391], [7.372, 10.704, 19.693], [2.299, 1.28, 20.107], [2.241, 3.827, 22.286], [3.988, 6.489, 23.393], [8.151, 1.265, 14.518], [9.238, 2.39, 23.815], [7.492, 5.235, 21.806], [2.197, 2.751, 18.77], [6.51, 3.12, 13.103], [5.582, 6.064, 14.099], [10.92, 2.174, 14.432], [9.326, 5.412, 18.146], [8.507, 8.569, 15.817], [9.254, 9.885, 19.956], [5.754, 8.173, 14.046], [5.334, 4.688, 12.704], [3.474, 10.521, 13.639], [4.411, 6.296, 17.742], [2.378, 7.622, 16.458], [5.772, 6.643, 19.86], [3.771, 1.462, 18.002], [9.088, 6.762, 16.521], [7.818, 10.358, 16.201], [6.093, 5.661, 16.24], [2.935, 10.032, 15.587], [2.065, 6.343, 19.021], [0.277, 4.611, 13.07], [2.004, 0.294, 12.672], [1.335, 9.738, 17.793], [3.753, 1.82, 15.079], [6.579, 1.341, 13.368], [5.684, 7.988, 18.287], [9.678, 0.572, 16.27]]}, "run_times": ["melt and quench of 2 cells with the learned potential PET-MAD, 64 runs (168 atoms): 2,771 to 4,837 s each on 4 vCPUs (AMD EPYC, Intel Xeon).", "r²SCAN relaxation, 128 runs (168 atoms): 106 to 725 s each on 16 vCPUs (AMD EPYC, Intel Xeon).", "HSE06 single point, 4 runs (168 atoms): 511 to 561 s each on 16 vCPUs (AMD EPYC)."]}